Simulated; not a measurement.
{"formula": "NbNiRhGa", "space_group": "I-4m2", "property": "magnetic ground state among collinear orders", "method": {"name": "r²SCAN", "program": "dft", "known_error": "On metals of V to Ni other than oxides and halides in our tests, it told rightly whether a magnet has a net moment or is an antiferromagnet in 82 of 96, made strong magnets' net moments 14% too large on average, and gave moments to 13 of 22 that have no magnetic order. Its competing phases and elements may have used any of our builds. Put on one zero, their energies agreed within 0.13 meV per atom in nine of ten, but about one magnetic run in fifty ended in another state."}, "notes": ["The moments are spins alone, and a site's is that within a sphere whose radius is about 0.4 of its atom's shortest bond.", "The polarisation is averaged over about 0.1 eV.", "Moments that are too large can reverse the polarisation's sign, as they do in iron.", "In our tests r²SCAN made most magnetic metals' net moments too large, a few by over half. A weak moment can be several times too large, and even a large one may not be real."], "caution": "Some of these results are doubtful; see the notes after them.", "structure": {"cell": {"a": 3.984, "c": 7.081}, "sites": [["Nb", "2a", 0, 0, 0], ["Ni", "2c", 0, 0.5, 0.25], ["Rh", "2d", 0, 0.5, 0.75], ["Ga", "2b", 0, 0, 0.5]], "relaxed_in": "r²SCAN", "starting_structure": "a calculated one from the Alexandria database"}, "values": {"magnetic_order": "ferromagnetic", "kind_of_order_is_decided_in_this_method": true, "net_moment_μB_per_formula_unit": 1.03, "magnetisation_T": 0.21, "site_moments_μB": {"Nb": 0.19, "Ni": 0.61, "Rh": 0.18}, "spin_polarisation_at_fermi_level_percent": 11, "list_of_orders": [{"order": "parallel spins", "energy_meV_per_magnetic_atom": 0}, {"order": "spins opposed in none of the Ni–Ni pairs at 3.98 Å, half at 4.53 Å and all at 7.09 Å (0.2 μB on only half of the Nb)", "energy_meV_per_magnetic_atom": 33}, {"order": "spins opposed in half of the Ni–Ni pairs at 3.98 Å, 1/4 at 4.53 Å and none at 7.09 Å (0.2 μB on only half of the Nb)", "energy_meV_per_magnetic_atom": 35}, {"order": "spins opposed in all of the Ni–Ni pairs at 3.98 Å, half at 4.53 Å and none at 7.09 Å (no moment on Nb)", "energy_meV_per_magnetic_atom": 36}]}, "ground_state": {"method": "r²SCAN", "program": "dft", "energy_above_hull_meV_per_atom": 56}, "notes_on_the_results": {"notes": ["By their coarse meshes of k-points, the list's energies can be several meV off.", "This is the lowest state found from nine collinear starts. The list's distances and energies, per Ni, are from rougher runs with fewer k-points, on the structure relaxed from parallel spins. With the two compared states relaxed and with the full k-points, the best other state of short period (spins opposed in all of the pairs at 3.98 Å, half at 4.53 Å and none at 7.09 Å) lies 36 meV per Ni higher. An order that turns over less often, as with two layers up and two down, or unevenly, as with one spin in four, lies closer to parallel spins, at +33 meV per Ni in the rougher runs, but isn't counted as the best other state. The list leaves out further states, from +40 up."]}}